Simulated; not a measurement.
{"formula": "Rb2Li2ThTe4", "space_group": "C2/m", "property": "orbital make-up of the electronic states", "method": {"name": "r²SCAN+rVV10, with Löwdin's projections of the states", "program": "our DFT code", "known_error": "In our tests on 61 crystals, our DFT code and VASP agreed within 0.05 eV on a centre and 1 point on a share nine times in ten, but another choice of orbitals often changes a share by 10 to 60% of itself, and typically moves a centre by 0.1 eV, or by 0.3 for an early metal's d and 0.7 for a metal's p."}, "notes": ["Our DFT code projects the states on free atoms' orbitals, made orthogonal by Löwdin's method, and our own script averages over energy, so counts and shares are approximate.", "A shell's centre is the mean energy of the middle 80% of its filled states, over all its element's atoms, and its marks are the means around their 10% and 90% points. Its count includes its share of the bonds, so a formally empty shell has one too.", "Energies are from the valence-band top, and states are counted down to −12 eV, or −17 for Rb 4p, Th 6d, Te 5s and Te 5p. A shell may have gaps between its marks, so its centre is a mean and needn't be a level. Weight in a distant band can pull a mark far out, and the centre too.", "The shares of the highest filled and the lowest empty state are means over any states that are degenerate with them. Those within 0.3 eV can differ, since a flatter band nearby can outweigh that state.", "In reality the 5f states of Th are much changed by spin–orbit coupling and by correlation, which are left out, so their figures are only a rough guide.", "The rest of the states lies in shells that aren't named, such as most elements' outer s, or in no orbital, as between the atoms. Most metals' empty p shells aren't projected on, so their neighbours' counts and shares take in part of that weight.", "The d shell of Th is wide enough to take in part of the neighbours' states, so its weight in the filled states can be too high.", "The f shell of Th is empty in the free atom, so its count is mixed in from other states, and its weight in the filled states depends much on the projection.", "r²SCAN puts the empty f levels of Th too low, so their share of the lowest empty states can be too high.", "These states are calculated without spin–orbit coupling, which would split Rb 4p, Te 5p, Th 5f and Th 6d.", "The remaining notes are on the crystal's structure and ground state.", "The gap in r²SCAN+rVV10 is typically 20 to 30% too narrow, by our tests.", "With spin–orbit coupling a gap in r²SCAN+rVV10 is usually too narrow, so it needn't be nearer the real one than the gap without."], "structure": {"cell": {"a": 16.739, "b": 4.603, "c": 8.503, "beta": 109.98}, "sites": [["Rb", "4i", 0.1375, 0, 0.5643], ["Li", "4i", 0.3177, 0, 0.0115], ["Th", "2a", 0, 0, 0], ["Te", "4i", 0.1973, 0, 0.1775], ["Te", "4i", 0.4835, 0, 0.2407]], "relaxed_in": "r²SCAN+rVV10", "starting_structure": "a calculated one from the Alexandria database"}, "values": {"filled_shells": {"Rb 4p": {"electrons_per_atom": 6.0, "centre_eV": -10.83, "lower_mark_eV": -11.0, "upper_mark_eV": -10.6}, "Th 6d": {"electrons_per_atom": 2.4, "centre_eV": null, "lower_mark_eV": null, "upper_mark_eV": -0.9}, "Th 5f": {"electrons_per_atom": 0.6, "centre_eV": -0.72, "lower_mark_eV": -2.8, "upper_mark_eV": -0.2}, "Te 5s": {"electrons_per_atom": 1.7, "centre_eV": -9.62, "lower_mark_eV": -10.2, "upper_mark_eV": -9.1}, "Te 5p": {"electrons_per_atom": 4.9, "centre_eV": -1.23, "lower_mark_eV": -2.3, "upper_mark_eV": -0.3}}, "shares_within_0.3_eV_of_the_valence_band_top_percent": {"Te 5p": 90, "Th 5f": 6, "Th 6d": 1, "the rest": 3}, "shares_within_0.3_eV_of_the_conduction_band_bottom_percent": {"Th 6d": 72, "Te 5p": 8, "Th 5f": 7, "Te 5s": 1, "the rest": 12}, "shares_of_the_highest_filled_state_percent": {"Te 5p": 92, "Th 5f": 7, "the rest": 1}, "shares_of_the_lowest_empty_state_percent": {"Th 6d": 78, "Te 5p": 7, "Te 5s": 1, "the rest": 14}}, "ground_state": {"method": "r²SCAN+rVV10", "program": "our DFT code", "energy_above_hull_meV_per_atom": 0, "magnetic_order": "none"}, "notes_on_the_results": {"notes": ["Part of Th 6d lies far down, among the s bands, which pull its lower mark down to −8.7 eV, and can pull its centre too, which comes out at −2.40 eV, so neither is given as a value.", "The highest energy at which Rb 4p holds most of the states is −10.72 eV, and the next band begins 0.40 eV above that."]}, "run_times": {"this_property": ["Our DFT code, r²SCAN+rVV10 single point with density of states (9 atoms, 144 k-points, 1,183-point k-mesh for the density of states): 35 s on 16 vCPUs (AMD EPYC)."]}}